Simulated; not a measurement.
{"formula": "Hf6CoP2", "space_group": "P-62m", "property": "relaxed structure and formation energy", "method": {"name": "r²SCAN", "program": "dft", "known_error": "On compounds other than oxides and halides in our tests, it missed measured formation enthalpies by 0.06 eV per atom and volumes by 1.6% on average. Its competing phases and elements may have used any of our builds. Put on one zero, their energies agreed within 0.13 meV per atom in nine of ten, but about one magnetic run in fifty ended in another state."}, "notes": ["A learned potential took the relaxation's first steps, and DFT finished it. No distortion of lower symmetry was looked for, except any that an order of spins or orbitals brings, so the crystal may be unstable against one.", "The values with spin–orbit coupling rest on a further run, with no atom moved. All the others leave it out.", "The hull is built from a list of measured and predicted phases of these elements, in the same method. Most of those were relaxed by a learned potential and then loosely by DFT, which in a few left the potential's cell as it was.", "In our tests the cohesive energies of 22 transition metals missed by 0.4 eV per atom on average, and a compound carries its elements' errors in proportion.", "The states at the Fermi level are averaged over about 0.1 eV.", "A label such as Hf1 counts that element's sites, in the structure's order.", "The formation energy is relative to hcp Hf, ferromagnetic fcc Co (lower in r²SCAN than its usual form) and black P (measured enthalpies usually start from red P or else from white P, which lies higher).", "Our list of phases has no other structure of this formula, so none was compared.", "r²SCAN puts the magnetic metals Cr, Fe and Co too low in energy beside many of their compounds, so one that has been made can seem unstable, most of all where that element is among its competing phases. In our tests, the formation energies of CoSb, Co₂P, Zr₂Co, HfCo₂, FeGe, FeSi and Cr₃Si lay about 0.1 to 0.2 eV per atom above measured ones, but those of Pt's alloys with Cr or Fe (CrPt₃, FePt, FePt₃ and Fe₃Pt) lay about as far below."], "structure": {"cell": {"a": 7.3, "c": 3.476}, "sites": [["Hf", "3f", 0.4127, 0, 0], ["Hf", "3g", 0.75, 0, 0.5], ["Co", "1a", 0, 0, 0], ["P", "2d", "1/3", "2/3", 0.5]], "relaxed_in": "r²SCAN", "before_relaxation": {"source": "a calculated one from the Open Quantum Materials Database", "space_group": "P-62m", "cell": {"a": 7.323, "c": 3.47}, "sites": [["Hf", "3f", 0.4125, 0, 0], ["Hf", "3g", 0.7487, 0, 0.5], ["Co", "1a", 0, 0, 0], ["P", "2d", "1/3", "2/3", 0.5]]}}, "values": {"formation_energy_eV_per_atom": -0.79, "energy_above_hull_meV_per_atom": 49, "cohesive_energy_eV_per_atom": 6.31, "band_gap_eV": 0.0, "states_at_fermi_level_per_eV_per_atom": 0.57, "unenhanced_sommerfeld_coefficient_mJ_per_K2_per_mol_of_atoms": 1.35, "density_g_per_cm3": 12.34, "volume_Å3_per_atom": 17.82, "magnetic_order": "none", "formation_energy_with_spin_orbit_eV_per_atom": -0.795, "band_gap_with_spin_orbit_eV": 0.0, "states_at_fermi_level_with_spin_orbit_per_eV_per_atom": 0.59, "dimensions_of_bonding": 3, "is_polar": false, "nearest_neighbours_Å": {"Hf–Co": 2.52, "Hf–P": 2.79}, "neighbours": {"Hf1": "4 P at 2.80 Å, 1 Co at 3.01 Å and 8 Hf (2 at 3.01, 4 at 3.15 and 2 at 3.48 Å)", "Hf2": "2 Co at 2.52 Å (87° apart), 2 P at 2.79 Å and 10 Hf at 3.01 to 3.48 Å", "Co": "9 Hf (6 at 2.52 and 3 at 3.01 Å)", "P": "9 Hf (3 at 2.79 and 6 at 2.80 Å)"}, "shortest_distances_of_other_pairs_Å": {"Co–Co": 3.48}, "lowest_mixture_of_other_formulas": [{"formula": "Hf3P", "space_group": "P4_2/n", "share_of_atoms": 0.444, "formation_energy_eV_per_atom": -0.86, "structure_is_from": "the Materials Project"}, {"formula": "Hf2P", "space_group": "Pnnm", "share_of_atoms": 0.333, "formation_energy_eV_per_atom": -1.096, "structure_is_from": "the Materials Project"}, {"formula": "HfCo", "space_group": "Pm-3m", "share_of_atoms": 0.222, "formation_energy_eV_per_atom": -0.412, "structure_is_from": "the Materials Project"}], "energy_above_that_mixture_meV_per_atom": 49}, "notes_on_the_results": {"notes": ["Through its 4 P, Hf1 shares edges with 8 Hf, and corners with 16 Hf (Hf–P–Hf 69 to 142°). Through its 2 P, Hf2 shares edges with 2 Hf, and corners with 12 Hf (Hf–P–Hf 69 to 142°). That count leaves out Co.", "The relaxed crystal is itself among the listed phases, one built by analogy with a form of Hf₆CoSb₂.", "No lower state came from starting with parallel or opposed spins."]}, "run_times": {"relaxation_and_ground_state": ["The learned potential PET-OMat, first guess at the structure, which DFT may not use (9 atoms): 9 s on 4 vCPUs (AMD EPYC).", "r²SCAN single point, 8 runs: from 13 s (9 atoms, 250 k-points, light settings) to 58 s (18 atoms, 5×5×5 k-mesh, spin-polarised, light settings) on 4 vCPUs (AMD EPYC), summing to 3.6 min.", "r²SCAN single point, 2 runs (18 atoms, 180 k-points, spin-polarised, light settings): 47 to 50 s each on 16 vCPUs (AMD EPYC).", "r²SCAN relaxation (9 atoms, 297 k-points, 6 steps): 39 s on 4 vCPUs (AMD EPYC).", "r²SCAN relaxation (9 atoms, 686 k-points, 3 steps): 14 s on 16 vCPUs (AMD EPYC).", "r²SCAN single point with band energies (9 atoms, 396 k-points, bands at 140 k-points): 17 s on 16 vCPUs (AMD EPYC).", "r²SCAN single point with density of states (9 atoms, 144 k-points, 1,152-point k-mesh for the density of states): 29 s on 4 vCPUs (AMD EPYC).", "r²SCAN+SOC single point with density of states (9 atoms, 144 k-points, 1,152-point k-mesh for the density of states): 36 s on 16 vCPUs (AMD EPYC).", "Together these used 63 vCPU-minutes."]}}